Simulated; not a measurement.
{"formula": "Ba3InN", "space_group": "P-1", "property": "magnetic ground state among collinear orders", "method": {"name": "r²SCAN+rVV10", "program": "dft", "known_error": "On metals with no moment on V to Ni or in an f shell in our tests, it told rightly whether a magnet has a net moment or is an antiferromagnet in 4 of 7, gave moments to 7 of 18 that have no magnetic order, and made weak magnets' moments several times too large. Its competing phases and elements may have used any of our builds. Put on one zero, their energies agreed within 0.13 meV per atom in nine of ten, but about one magnetic run in fifty ended in another state."}, "notes": ["The moments are spins alone, and a site's is that within a sphere whose radius is about 0.4 of its atom's shortest bond.", "A label such as Ba1 counts that element's sites, in the structure's order."], "caution": "Some of these results are doubtful; see the notes after them.", "structure": {"cell": {"a": 7.156, "b": 7.602, "c": 7.968, "alpha": 114.41, "beta": 94.86, "gamma": 102.27}, "sites": [["Ba", "2i", 0.0843, 0.2167, 0.4637], ["Ba", "2i", 0.3159, 0.1602, 0.9456], ["Ba", "2i", 0.3837, 0.7373, 0.3946], ["In", "2i", 0.114, 0.6376, 0.9387], ["N", "2i", 0.2663, 0.0316, 0.5983]], "relaxed_in": "r²SCAN+rVV10", "starting_structure": "a calculated one from the Alexandria database"}, "values": {"magnetic_order": "antiferromagnetic", "kind_of_order_is_decided_in_this_method": true, "net_moment_μB_per_formula_unit": 0.0, "site_moments_μB": {"Ba1": [0.02, -0.02], "Ba2": [0.01, -0.01], "Ba3": [0.03, -0.03], "In": [0.05, -0.05], "N": [0.01, -0.01]}, "list_of_orders": [{"order": "the ground state's order (spins opposed in none of the In–In pairs at 2.90 Å, all of the Ba3–Ba3 pairs at 3.54 Å, all of the In–In pairs at 5.83 Å and none at 6.29 Å)", "energy_meV_per_magnetic_atom": -7.8}, {"order": "spins opposed in none of the In–In pairs at 2.90 Å, none at 5.83 Å and all at 6.29 Å", "energy_meV_per_magnetic_atom": -6.7}, {"order": "spins opposed in none of the In–In pairs at 2.90 Å, all of the Ba3–Ba3 pairs at 3.54 Å, none of the Ba1–Ba1 pairs at 3.56 Å, all of the Ba1–Ba3 pairs at 3.65 Å, none at 5.36 Å, all of the In–In pairs at 5.83 Å and all at 6.29 Å", "energy_meV_per_magnetic_atom": -4.8}, {"order": "parallel spins", "energy_meV_per_magnetic_atom": 0}, {"order": "spins opposed in none of the In–In pairs at 2.90 Å, none of the Ba3–Ba3 pairs at 3.54 Å, all of the Ba1–Ba1 pairs at 3.56 Å, all of the Ba1–Ba3 pairs at 3.65 Å, all at 5.36 Å, none of the In–In pairs at 5.83 Å and all at 6.29 Å", "energy_meV_per_magnetic_atom": 0.2}]}, "ground_state": {"method": "r²SCAN+rVV10", "program": "dft", "energy_above_hull_meV_per_atom": 64}, "notes_on_the_results": {"notes": ["By their coarse meshes of k-points, the list's energies can be several meV off.", "The crystal lies 64 meV per atom above another structure of this formula, one from our own calculations in space group C2/m.", "Spins are parallel out to 2.92 Å, and opposed in all of the Ba3–Ba3 pairs at 3.56 Å and in none of the Ba3–In pairs at 3.66 Å. Each spin is spread over several atoms or lies between them. The spin density's absolute value adds up to 0.91 μB per formula unit, and the moments within atomic spheres, without their signs, to 0.12. The state that counts as parallel spins has a net moment of 0.85 μB per formula unit. DFT often gives a metal weak moments that the real one lacks, so this one's may not be real.", "This is the lowest state found from 23 collinear starts. The list's distances and energies, per magnetic atom, are from rougher runs with fewer k-points, on the structure relaxed from parallel spins. With the two compared states relaxed and with the full k-points, this state lies 8.3 meV per magnetic atom below parallel spins. Most of the moment lies outside the spheres of the atoms that count as magnetic, so these energies aren't couplings between those atoms' spins. The list leaves out the starts that lost their opposed spins, or that were compared only on other k-points, and some higher states. The atoms that count as magnetic here are 1/3 of the Ba and all of the In."]}}